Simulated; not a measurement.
{"formula": "Sc2TiO5", "space_group": "Cmcm", "property": "Seebeck coefficient against doping and temperature", "of": {"carriers": "electrons"}, "method": {"name": "Boltzmann equation at a constant relaxation time, on HSE06's bands with spin–orbit coupling, as our own script fitted them to its levels and r²SCAN's", "program": "The DFT code and BoltzTraP2 26.3.1", "known_error": "In our only tests with gaps over 1 eV in r²SCAN, on three oxides and TiCoSb, whose gaps reach 2.2 eV, it fell short of all 14 measured coefficients, typically by a third. Our checks add no k-points between the lines that a note describes, so a value can occasionally be off by several times what they show, above all where many bands cross near an edge, as in a supercell."}, "notes": ["Each mass is that of one parabolic band with as many electrons and the same conductivity or Seebeck coefficient.", "The values without an axis are for grains of all orientations side by side.", "While one sign of carrier conducts, the coefficient depends on how the relaxation time changes with energy, and not on its length. The second set of values has scattering in proportion to the density of states, which in doped crystals missed measurements by more, nearly always falling short, and sometimes had the wrong sign.", "Doping only moves the Fermi level in the static crystal's bands, which is crude at 10²¹ per cm³. Phonon drag and polarons are left out, and whether the crystal can be so doped or so heated isn't calculated.", "The remaining notes are on the crystal's structure and ground state.", "In a wide-gap oxide of Ti, V, Nb, Ta, Mo or W, the gap in r²SCAN is typically 0 to 15% below the measured edge of absorption, by our tests."], "caution": "Some of these results are doubtful; see the notes after them.", "structure": {"cell": {"a": 3.872, "b": 10.256, "c": 10.063}, "sites": [["Sc", "8f", 0, 0.142, 0.0649], ["Ti", "4c", 0, 0.8222, 0.25], ["O", "4c", 0, 0.2634, 0.25], ["O", "8f", 0, 0.0488, 0.6205], ["O", "8f", 0, 0.2993, 0.5838]], "relaxed_in": "r²SCAN", "starting_structure": "a calculated one from the Open Quantum Materials Database"}, "values": {"net_doping_per_cm3": [1e+18, 1e+19, 1e+20, 1e+21], "seebeck_coefficient_microvolt_per_K": {"300 K": [-778, -579, -382, -194], "600 K": [-836, -638, -440, -241], "900 K": [-857, -659, -460, -260]}, "seebeck_coefficient_with_scattering_by_density_of_states_microvolt_per_K": {"300 K": [-730, -532, -335, -154], "600 K": [-813, -615, -417, -222], "900 K": [-845, -647, -448, -250]}, "seebeck_coefficient_by_axis_microvolt_per_K": {"a": {"300 K": [-774, -575, -378, -191], "600 K": [-838, -640, -442, -244], "900 K": [-860, -662, -463, -263]}, "b": {"300 K": [-728, -530, -332, -140], "600 K": [-790, -591, -393, -195], "900 K": [-825, -627, -429, -230]}, "c": {"300 K": [-855, -656, -456, -242], "600 K": [-854, -655, -456, -252], "900 K": [-860, -662, -463, -261]}}, "conductivity_over_relaxation_time_1e18_per_ohm_m_s": {"300 K": [0.0069, 0.069, 0.69, 6.7], "600 K": [0.0059, 0.059, 0.59, 5.7], "900 K": [0.0049, 0.049, 0.49, 4.7]}, "conductivity_over_relaxation_time_by_axis_1e18_per_ohm_m_s": {"a": {"300 K": [0.015, 0.15, 1.5, 14], "600 K": [0.013, 0.13, 1.3, 12], "900 K": [0.011, 0.11, 1.0, 10]}, "b": {"300 K": [0.0031, 0.031, 0.31, 2.5], "600 K": [0.0018, 0.018, 0.18, 1.6], "900 K": [0.0012, 0.012, 0.12, 1.1]}, "c": {"300 K": [0.0028, 0.028, 0.29, 3.5], "600 K": [0.0033, 0.033, 0.34, 3.4], "900 K": [0.0029, 0.029, 0.29, 2.8]}}, "fermi_level_above_the_conduction_band_bottom_eV": {"300 K": [-0.17, -0.11, -0.05, 0.02], "600 K": [-0.4, -0.28, -0.16, -0.03], "900 K": [-0.64, -0.46, -0.28, -0.09]}, "conductivity_mass_in_electron_masses": {"300 K": [4.1, 4.1, 4.1, 4.2], "600 K": [4.8, 4.8, 4.8, 4.9], "900 K": [5.8, 5.8, 5.8, 6.0]}, "seebeck_mass_in_electron_masses": {"300 K": [9.0, 9.0, 9.0, 9.1], "600 K": [7.1, 7.1, 7.1, 6.8], "900 K": [5.6, 5.6, 5.5, 5.3]}, "highest_power_factor_over_relaxation_time_1e10_W_per_m_K2_s": {"300 K": 25, "600 K": 33, "900 K": 32}, "doping_at_that_power_factor_per_cm3": {"300 K": 1e+21, "600 K": 1e+21, "900 K": 1e+21}, "seebeck_coefficient_at_that_power_factor_microvolt_per_K": {"300 K": -194, "600 K": -241, "900 K": -260}, "gap_of_these_bands_eV": 4.92}, "ground_state": {"method": "r²SCAN", "program": "dft", "energy_above_hull_meV_per_atom": 7, "magnetic_order": "none"}, "notes_on_the_results": {"notes": ["The bands are r²SCAN's, corrected by a fit to HSE06's own levels at 41 k-points. Near the edges the fit misses a point that is left out of it by about 4 meV, on average.", "The bands have a gap of 4.92 eV, against a gap of 3.63 eV in r²SCAN with spin–orbit coupling.", "Within 0.3 eV of their bottom, the conduction bands have minima at Γ (one valley), at the zone-boundary point k = (0, 0, 0.5) (one valley) and at the zone-boundary point k = (0.5, 0.5, 0) (one valley, 0.04 eV higher). Here k is in the reciprocal axes of the conventional cell. Valleys with a barrier of under 15 meV between them count as one. Where two bands cross, the interpolation can make the crossing look like a valley.", "The sums count the calculated bands' states within 1.2 eV of the band edges, with BoltzTraP2's limit on the Fermi function's argument (fd._FD_XMAX) set to 60. For the second set, our script finds the mean squared velocity at each energy in bins of 0.005 meV, on up to eight randomly shifted k-meshes.", "BoltzTraP2 interpolated the bands from 846 k-points that symmetry leaves distinct, and misses further points near the edges by about 2 meV. The crystal's lattice planes lie up to 10.1 Å apart, so each k-point near a band edge was put on a line of 16 across the zone, at right angles to those planes. As a check, the sums were repeated with lines of half as many, and with a Fourier series that is smoother from one line to the next, each time with other random shifts. That changes the given tables of Seebeck coefficients and conductivities by 5% or less, with a coefficient's size taken as at least 86 μV/K and at most 500.", "The highest power factor is sought among the dopings of 10¹⁷ to 10²¹ per cm³ that give the coefficient the carriers' own sign, and leave the Fermi level within 0.5 eV of the gap. At 300, 600 and 900 K it is still rising at one of those limits.", "The remaining notes are on the crystal's structure and ground state.", "The crystal lies 7 meV per atom above another structure of this formula, one from the Materials Project in space group Cmc2_1."]}, "run_times": {"this_property": ["r²SCAN+SOC single point with band energies, 5 runs (16 atoms, 48 k-points): from 11 s (bands at 11 k-points) to 26 s (bands at 79 k-points) on 16 vCPUs (AMD EPYC), summing to 93 s.", "Gaussian-process model of a hybrid's correction to the bands, 3 runs: 2 to 3 s each on 4 vCPUs (AMD EPYC), summing to 8 s.", "HSE06+SOC single point with band energies, 2 runs (16 atoms, 24 k-points, light settings): 79 s (bands at 12 k-points) and 95 s (bands at 18 k-points) on 16 vCPUs (AMD EPYC).", "r²SCAN+SOC single point with band energies, 7 runs (16 atoms, 48 k-points, bands at 94 k-points): 56 to 87 s each on 16 vCPUs (Intel Xeon), summing to 7.7 min.", "BoltzTraP2, band interpolation and Boltzmann transport, 3 runs (16 atoms, 17 bands): from 35 s (470 irreducible k-points) to 49 s (846 irreducible k-points) on 4 vCPUs, summing to 2.1 min.", "BoltzTraP2, band interpolation and search for valleys (16 atoms, 17 bands, 194 irreducible k-points): 3 s on 4 vCPUs (Intel Xeon).", "Together these used 3.4 vCPU-hours."]}}